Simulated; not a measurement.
{"material": "amorphous SiO₂/largely crystalline HfO₂ with an oxide layer of Ra", "family": "dipole layers between amorphous silica and largely crystalline hafnia", "design": {"dopant": "Ra", "codopant": null, "share": 50}, "added_cations_1e14_per_cm2": {"Ra": 7.26}, "method": "Learned potentials made this structure. NEP89 quenched the two films, and PET-MAD relaxed them, and then, with every mass set to 25 u, melted the middle of the stack at 5000 K, held it at 3200 K for 4.5 ps, cooled it to 1400 K in 9 ps and then to 100 K, and relaxed it. r²SCAN at 500 eV (PAW, Γ point, dipole correction) then relaxed it for up to 12 steps, towards 0.12 eV/Å. Atoms tagged 0 stayed where the potentials put them, and those tagged 2 moved as one body. The undoped stacks' and crystalline oxides' values were calculated beforehand in the DFT code, with the same PAW files. A threshold shift is the vacuum step of a blank, which is the same stack with a layer of HfO₂, less this stack's.", "check_against_measurements": "This method missed its check: for six elements, differences between mean shifts were 0.32 V off, where 0.25 was allowed and predicting no change gives 0.44. That supports a large change's direction, and not its size. The other quantities are unchecked. No measured shift was compared for Ra.", "limits": "There is no silicon channel, gate metal or fixed charge, and the layer was put at the interface by hand. The potentials have no explicit long-range electrostatics. PET-MAD's energies favour large dipoles more than r²SCAN's do, so it probably exaggerates differences between layers. The slab's free faces can set its gap. The melt's height is fixed by an assumed volume for each oxide, which the added thickness mostly repeats.", "note": "This is one small glass. Its step scatters from glass to glass by 0.6 to 1.2 V, depending on the layer, so only the mean of many is a prediction. A state's shares are as the DFT code divides it among the atoms, and another division would give other shares.", "zero_of_the_shifts": "The blank only adds HfO₂ to HfO₂, which should shift nothing, yet its vacuum step lies 0.26 ± 0.05 V from that of the stack with no layer, for an unknown cause. So the zero of these shifts is unsure by about that much, and those from the blank were mostly more negative than the measured ones.", "threshold_shift_of_all_cells_V": {"mean": -1.057, "standard_error": 0.083, "cells": 127, "mean_from_the_stack_with_no_layer": -0.793}, "r2SCAN": {"vacuum_step_hafnia_less_silica_eV": -0.391, "slab_gap_eV": 3.874, "highest_filled_state_shares": {"O": 0.95, "Si": 0.0, "Hf": 0.02, "Ra": 0.02}, "lowest_empty_state_shares": {"O": 0.58, "Si": 0.05, "Hf": 0.15, "Ra": 0.23}, "threshold_shift_V": -0.383, "largest_force_left_eV_per_angstrom": 0.1, "dopants": {"Ra": {"effective_coordination_number": 5.81, "oxygen_bond_angstrom": 2.789, "share_of_its_oxygens_on_Si": 0.33, "share_of_its_oxygens_on_Hf": 0.7}}, "Si_O_Si_bridges": 44, "oxygens_on_one_Si": 7, "O_O_bonds": 0}, "structure_from_the_learned_potentials": {"cell_angstrom": [10.5, 10.5, 30.0], "elements": "O O O O O O Si O O O O Si O Si O O O O O O Si Si O O O Si O O Si Si O O Si O O O Si Si O O O Si O Si O Si O O O O O Si Si Si O O Si Si O Si O Si O Si O O O Si O O O Si O O O Hf O O O Hf Hf Hf O O O Hf Hf O O O O O O O O O O O Hf O O Hf O Hf O Hf O O Hf Hf O O Hf O O Hf Hf Hf O O O O O Hf Hf Hf O O O O O O Hf O O O Hf Hf O O Hf Hf O O Ra O Ra Ra O Ra O Ra O Ra Ra O O O Ra O", "tags": "1000110101101101010001000110101111010011010010111001100011011011001000101211222212112122121222211111122121122121211221122221211112122112111222121111111111111111", "positions_angstrom": [[6.64, 3.239, 15.411], [0.661, 9.747, 8.106], [6.392, 0.08, 5.841], [7.056, 6.276, 7.731], [8.435, 9.749, 13.668], [6.643, 4.32, 9.586], [3.548, 4.322, 8.353], [10.443, 8.264, 14.398], [1.014, 5.761, 5.483], [10.459, 9.292, 11.934], [6.456, 6.869, 13.023], [2.032, 4.522, 5.782], [4.393, 6.769, 11.546], [7.414, 8.95, 9.617], [0.21, 8.219, 5.988], [8.665, 2.032, 9.371], [8.786, 9.761, 6.831], [3.638, 5.295, 9.622], [6.623, 9.384, 8.255], [3.448, 2.837, 9.0], [7.683, 5.137, 8.662], [5.594, 7.8, 11.893], [4.848, 4.446, 7.383], [6.923, 8.059, 5.906], [3.56, 4.6, 5.13], [9.8, 6.906, 9.263], [5.128, 4.232, 11.687], [0.083, 6.417, 7.894], [1.627, 10.147, 9.341], [8.781, 2.547, 7.855], [8.887, 8.279, 9.265], [2.675, 4.834, 12.149], [1.504, 7.609, 14.34], [5.118, 9.102, 12.609], [0.452, 0.403, 5.728], [9.274, 1.302, 11.786], [10.4, 6.648, 6.284], [6.131, 1.59, 6.408], [0.952, 1.082, 13.114], [7.721, 4.793, 11.968], [1.228, 3.154, 5.333], [0.232, 0.577, 11.824], [7.602, 1.926, 6.968], [0.953, 1.858, 6.294], [0.366, 6.962, 10.5], [5.069, 4.354, 5.777], [8.774, 5.747, 9.689], [6.552, 7.959, 10.56], [7.324, 3.875, 17.831], [2.431, 1.623, 6.903], [10.278, 2.245, 7.348], [9.398, 8.627, 13.187], [8.078, 1.351, 10.688], [3.51, 1.493, 8.096], [5.62, 2.829, 5.456], [5.017, 1.381, 7.562], [7.877, 6.102, 12.942], [6.603, 3.928, 11.153], [8.871, 6.285, 5.798], [3.879, 5.251, 11.238], [2.017, 8.9, 10.309], [7.275, 6.494, 6.139], [6.938, 2.328, 11.332], [1.112, 8.105, 11.338], [2.263, 4.556, 7.394], [8.531, 4.134, 7.723], [7.602, 10.335, 10.469], [10.399, 9.663, 6.66], [6.222, 5.468, 5.384], [3.064, 0.186, 8.905], [1.764, 7.583, 12.688], [7.186, 9.444, 6.72], [9.835, 3.333, 15.536], [4.075, 10.3, 24.858], [4.732, 1.349, 16.287], [9.082, 8.036, 20.786], [9.311, 2.653, 22.856], [7.571, 7.86, 24.812], [7.577, 10.303, 24.86], [5.822, 3.901, 24.44], [5.844, 2.762, 20.72], [7.574, 1.242, 23.335], [9.601, 1.711, 19.04], [2.154, 9.501, 19.876], [4.073, 2.607, 24.807], [0.692, 0.412, 19.288], [4.077, 6.487, 23.334], [9.324, 0.123, 23.046], [4.445, 7.062, 17.294], [4.072, 5.05, 24.866], [4.088, 6.901, 21.061], [2.317, 2.647, 22.855], [0.577, 5.047, 24.87], [9.319, 7.901, 22.855], [5.826, 0.124, 23.043], [7.501, 1.518, 21.173], [5.66, 2.026, 18.907], [9.932, 9.373, 19.605], [2.635, 2.587, 20.753], [7.706, 6.514, 21.192], [9.84, 4.415, 19.874], [5.827, 9.152, 24.432], [5.82, 2.65, 22.852], [5.519, 2.933, 17.08], [7.572, 5.052, 24.87], [9.214, 2.741, 20.724], [4.065, 4.32, 17.326], [0.567, 2.605, 24.811], [9.321, 3.902, 24.445], [6.029, 7.694, 20.705], [5.826, 5.371, 23.05], [3.984, 4.018, 20.258], [7.574, 6.49, 23.34], [6.893, 6.153, 16.23], [6.684, 9.228, 16.49], [2.328, 9.149, 24.433], [0.578, 6.484, 23.338], [6.409, 7.586, 17.487], [8.599, 5.528, 14.229], [2.333, 7.896, 22.848], [7.567, 2.609, 24.813], [4.081, 7.858, 24.806], [9.326, 5.375, 23.058], [4.089, 5.682, 18.811], [4.074, 1.238, 23.333], [8.153, 4.501, 15.976], [2.268, 6.519, 19.017], [0.455, 7.019, 21.172], [0.635, 1.693, 21.169], [0.583, 7.855, 24.804], [4.128, 1.458, 21.213], [2.326, 5.369, 23.048], [9.325, 9.154, 24.438], [2.146, 1.907, 18.986], [7.456, 9.122, 20.994], [0.575, 10.296, 24.863], [8.1, 5.259, 19.128], [2.234, 7.727, 20.666], [6.022, 6.083, 19.246], [2.322, 0.121, 23.044], [0.573, 1.237, 23.337], [2.323, 3.901, 24.44], [9.367, 5.399, 17.416], [5.827, 7.9, 22.848], [0.971, 3.869, 17.512], [8.916, 7.283, 12.418], [7.463, 0.122, 18.772], [0.424, 4.297, 13.049], [0.865, 0.69, 10.342], [3.556, 9.862, 17.409], [8.23, 7.404, 18.806], [0.012, 7.719, 17.318], [1.444, 6.089, 14.868], [6.031, 0.349, 14.18], [4.367, 6.055, 14.87], [5.528, 8.746, 19.124], [2.497, 8.509, 15.181], [7.428, 3.933, 20.56], [10.032, 0.805, 15.312], [0.815, 10.442, 17.372]]}, "structure_after_r2SCAN": {"cell_angstrom": [10.5, 10.5, 30.0], "elements": "O O O O O O Si O O O O Si O Si O O O O O O Si Si O O O Si O O Si Si O O Si O O O Si Si O O O Si O Si O Si O O O O O Si Si Si O O Si Si O Si O Si O Si O O O Si O O O Si O O O Hf O O O Hf Hf Hf O O O Hf Hf O O O O O O O O O O O Hf O O Hf O Hf O Hf O O Hf Hf O O Hf O O Hf Hf Hf O O O O O Hf Hf Hf O O O O O O Hf O O O Hf Hf O O Hf Hf O O Ra O Ra Ra O Ra O Ra O Ra Ra O O O Ra O", "tags": "1000110101101101010001000110101111010011010010111001100011011011001000101211222212112122121222211111122121122121211221122221211112122112111222121111111111111111", "positions_angstrom": [[6.451, 3.198, 15.401], [0.661, 9.747, 8.106], [6.392, 0.08, 5.841], [7.056, 6.276, 7.731], [8.407, 9.732, 13.63], [6.634, 4.302, 9.547], [3.548, 4.322, 8.353], [10.414, 8.238, 14.402], [1.014, 5.761, 5.483], [10.441, 9.266, 11.93], [6.4, 6.833, 12.989], [2.032, 4.522, 5.782], [4.335, 6.761, 11.534], [7.398, 8.932, 9.627], [0.21, 8.219, 5.988], [8.665, 2.02, 9.36], [8.786, 9.761, 6.831], [3.599, 5.303, 9.606], [6.623, 9.384, 8.255], [3.448, 2.837, 9.0], [7.683, 5.137, 8.662], [5.555, 7.776, 11.869], [4.848, 4.446, 7.383], [6.923, 8.059, 5.906], [3.56, 4.6, 5.13], [9.792, 6.909, 9.267], [5.089, 4.228, 11.629], [0.083, 6.417, 7.894], [1.633, 10.124, 9.36], [8.781, 2.547, 7.855], [8.869, 8.27, 9.234], [2.611, 4.796, 12.126], [1.441, 7.498, 14.346], [5.115, 9.13, 12.496], [0.452, 0.403, 5.728], [9.275, 1.306, 11.772], [10.4, 6.648, 6.284], [6.131, 1.59, 6.408], [0.948, 1.048, 13.112], [7.69, 4.788, 11.913], [1.228, 3.154, 5.333], [0.211, 0.539, 11.837], [7.602, 1.926, 6.968], [0.953, 1.858, 6.294], [0.358, 6.972, 10.476], [5.069, 4.354, 5.777], [8.769, 5.747, 9.68], [6.536, 7.913, 10.526], [7.165, 3.812, 17.816], [2.431, 1.623, 6.903], [10.278, 2.245, 7.348], [9.369, 8.591, 13.194], [8.071, 1.341, 10.688], [3.51, 1.493, 8.096], [5.62, 2.829, 5.456], [5.017, 1.381, 7.562], [7.826, 6.077, 12.929], [6.569, 3.915, 11.124], [8.871, 6.285, 5.798], [3.822, 5.243, 11.238], [2.022, 8.876, 10.316], [7.275, 6.494, 6.139], [6.915, 2.316, 11.293], [1.108, 8.084, 11.354], [2.263, 4.556, 7.394], [8.531, 4.134, 7.723], [7.616, 10.323, 10.444], [10.399, 9.663, 6.66], [6.222, 5.468, 5.384], [3.064, 0.186, 8.905], [1.718, 7.525, 12.697], [7.186, 9.444, 6.72], [9.643, 3.221, 15.531], [3.971, 10.228, 24.885], [4.564, 1.299, 16.256], [8.984, 7.904, 20.784], [9.207, 2.582, 22.884], [7.467, 7.788, 24.84], [7.473, 10.231, 24.888], [5.718, 3.829, 24.468], [5.754, 2.621, 20.709], [7.47, 1.171, 23.363], [9.529, 1.599, 19.042], [2.074, 9.355, 19.889], [3.969, 2.535, 24.835], [0.623, 0.286, 19.284], [3.973, 6.416, 23.362], [9.22, 0.052, 23.074], [4.353, 6.932, 17.304], [3.968, 4.979, 24.893], [3.987, 6.81, 21.122], [2.213, 2.575, 22.882], [0.473, 4.975, 24.898], [9.215, 7.829, 22.882], [5.722, 0.052, 23.07], [7.408, 1.405, 21.204], [5.583, 1.898, 18.901], [9.848, 9.262, 19.654], [2.539, 2.508, 20.768], [7.601, 6.39, 21.223], [9.741, 4.291, 19.886], [5.723, 9.08, 24.46], [5.716, 2.579, 22.88], [5.364, 2.832, 17.086], [7.468, 4.98, 24.897], [9.12, 2.607, 20.725], [3.894, 4.199, 17.328], [0.463, 2.533, 24.838], [9.217, 3.83, 24.472], [5.93, 7.572, 20.716], [5.722, 5.3, 23.078], [3.91, 3.907, 20.269], [7.47, 6.419, 23.368], [6.742, 6.076, 16.159], [6.5, 9.128, 16.511], [2.224, 9.077, 24.46], [0.474, 6.413, 23.365], [6.322, 7.461, 17.478], [8.502, 5.454, 14.212], [2.229, 7.824, 22.876], [7.463, 2.537, 24.84], [3.977, 7.786, 24.833], [9.222, 5.303, 23.085], [3.989, 5.576, 18.779], [3.97, 1.166, 23.36], [8.02, 4.414, 15.96], [2.157, 6.384, 19.05], [0.361, 6.903, 21.223], [0.528, 1.586, 21.216], [0.479, 7.784, 24.832], [4.017, 1.377, 21.259], [2.222, 5.297, 23.075], [9.221, 9.082, 24.465], [2.066, 1.793, 19.029], [7.369, 8.98, 21.036], [0.471, 10.224, 24.891], [8.001, 5.133, 19.11], [2.139, 7.602, 20.687], [5.92, 5.961, 19.256], [2.218, 0.049, 23.072], [0.469, 1.165, 23.365], [2.219, 3.829, 24.468], [9.216, 5.303, 17.408], [5.723, 7.828, 22.876], [0.794, 3.759, 17.578], [8.881, 7.253, 12.419], [7.387, -0.049, 18.799], [0.322, 4.147, 13.134], [0.852, 0.655, 10.346], [3.524, 9.723, 17.393], [8.132, 7.288, 18.826], [0.067, 7.587, 17.354], [1.312, 5.985, 14.86], [5.934, 0.307, 14.215], [4.316, 5.847, 14.846], [5.426, 8.607, 19.15], [2.472, 8.335, 15.195], [7.324, 3.799, 20.538], [9.974, 0.686, 15.349], [0.74, 10.288, 17.403]]}, "run_times": ["melt and quench of 2 cells with the learned potential PET-MAD, 64 runs (160 atoms): 1,939 to 7,159 s each on 4 vCPUs (AMD EPYC, Intel Xeon).", "r²SCAN relaxation, 127 runs (160 atoms): 325 to 2,593 s each on 16 vCPUs (AMD EPYC, Intel Xeon).", "HSE06 single point, 4 runs (160 atoms): 514 to 801 s each on 16 vCPUs (AMD EPYC, Intel Xeon)."]}